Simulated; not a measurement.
{"formula": "Na6Cd7S10", "space_group": "Cm", "property": "electric field gradients and quadrupole couplings", "method": {"name": "r²SCAN", "program": "dft", "known_error": "In our tests on 74 crystals, 83 quadrupole couplings of various elements lay typically 10% from the measured ones, and within 25% four times in five, though small ones can be far off."}, "notes": ["The gradients are for atoms at rest. Vzz is the tensor's principal value of largest size. A coupling is the size of eQVzz/h, for the isotope's tabulated quadrupole moment Q (Stone, IAEA, INDC(NDS)-0833, 2021). A site's number counts its element's sites in the structure's order.", "The remaining notes are on the crystal's structure and ground state.", "The gap in r²SCAN is typically 20 to 30% too narrow, by our tests."], "caution": "Some of these results are doubtful; see the notes after them.", "values": {"sites": {"Na1": {"Vzz_1e21_V_per_m2": -1.01, "asymmetry": 0.79, "Vzz_axis": "towards a neighbouring S", "isotope": "23Na", "quadrupole_coupling_size_MHz": 2.54, "highest_NQR_line_MHz": 1.39}, "Na2": {"Vzz_1e21_V_per_m2": -0.88, "asymmetry": 0.49, "Vzz_axis": "towards a neighbouring S", "isotope": "23Na", "quadrupole_coupling_size_MHz": 2.22, "highest_NQR_line_MHz": 1.15}, "Na3": {"Vzz_1e21_V_per_m2": 0.61, "asymmetry": 0.26, "Vzz_axis": "along c (towards a neighbouring S)", "isotope": "23Na", "quadrupole_coupling_size_MHz": 1.54, "highest_NQR_line_MHz": 0.78}, "Na4": {"Vzz_1e21_V_per_m2": 0.167, "asymmetry": 0.65, "Vzz_axis": "at 77° to its shortest bond (to S)", "isotope": "23Na", "quadrupole_coupling_size_MHz": 0.42, "highest_NQR_line_MHz": 0.224}, "Na5": {"Vzz_1e21_V_per_m2": -0.24, "asymmetry": 0.67, "Vzz_axis": "towards a neighbouring S", "isotope": "23Na", "quadrupole_coupling_size_MHz": 0.599, "highest_NQR_line_MHz": 0.321}, "Na6": {"Vzz_1e21_V_per_m2": 0.87, "asymmetry": 0.12, "Vzz_axis": "at 89° to its shortest bond (to S)", "isotope": "23Na", "quadrupole_coupling_size_MHz": 2.19, "highest_NQR_line_MHz": 1.1}, "Cd1": {"Vzz_1e21_V_per_m2": 3.02, "asymmetry": 0.85}, "Cd2": {"Vzz_1e21_V_per_m2": -8.79, "asymmetry": 0.3}, "Cd3": {"Vzz_1e21_V_per_m2": 15.4, "asymmetry": 0.44}, "Cd4": {"Vzz_1e21_V_per_m2": 6.39, "asymmetry": 0.99}, "Cd5": {"Vzz_1e21_V_per_m2": 1.5, "asymmetry": 0.53}, "Cd6": {"Vzz_1e21_V_per_m2": -5.65, "asymmetry": 0.72}, "Cd7": {"Vzz_1e21_V_per_m2": 1.43, "asymmetry": 0.8}, "S1": {"Vzz_1e21_V_per_m2": -1.38, "asymmetry": 0.64, "isotope": "33S", "quadrupole_coupling_size_MHz": 2.32, "highest_NQR_line_MHz": 1.23}, "S2": {"Vzz_1e21_V_per_m2": -5.35, "asymmetry": 0.0, "isotope": "33S", "quadrupole_coupling_size_MHz": 8.97, "highest_NQR_line_MHz": 4.49}, "S3": {"Vzz_1e21_V_per_m2": -4.28, "asymmetry": 0.48, "isotope": "33S", "quadrupole_coupling_size_MHz": 7.18, "highest_NQR_line_MHz": 3.72}, "S4": {"Vzz_1e21_V_per_m2": -10.6, "asymmetry": 0.16, "isotope": "33S", "quadrupole_coupling_size_MHz": 17.8, "highest_NQR_line_MHz": 8.92}, "S5": {"Vzz_1e21_V_per_m2": -8.32, "asymmetry": 0.51, "isotope": "33S", "quadrupole_coupling_size_MHz": 14.0, "highest_NQR_line_MHz": 7.28}, "S6": {"Vzz_1e21_V_per_m2": -7.81, "asymmetry": 0.17, "isotope": "33S", "quadrupole_coupling_size_MHz": 13.1, "highest_NQR_line_MHz": 6.58}, "S7": {"Vzz_1e21_V_per_m2": -5.11, "asymmetry": 0.27, "isotope": "33S", "quadrupole_coupling_size_MHz": 8.58, "highest_NQR_line_MHz": 4.34}, "S8": {"Vzz_1e21_V_per_m2": 3.42, "asymmetry": 0.93, "isotope": "33S", "quadrupole_coupling_size_MHz": 5.73, "highest_NQR_line_MHz": 3.25}, "S9": {"Vzz_1e21_V_per_m2": -5.97, "asymmetry": 0.22, "isotope": "33S", "quadrupole_coupling_size_MHz": 10.0, "highest_NQR_line_MHz": 5.05}, "S10": {"Vzz_1e21_V_per_m2": -4.05, "asymmetry": 0.55, "isotope": "33S", "quadrupole_coupling_size_MHz": 6.8, "highest_NQR_line_MHz": 3.56}}}, "structure": {"cell": {"a": 26.486, "b": 4.162, "c": 10.384, "beta": 108.07}, "sites": [["Na", "2a", 0, 0, 0], ["Na", "2a", 0.0134, 0, 0.3656], ["Na", "2a", 0.1102, 0, 0.9394], ["Na", "2a", 0.2951, 0, 0.5572], ["Na", "2a", 0.7026, 0, 0.7659], ["Na", "2a", 0.8827, 0, 0.4307], ["Cd", "2a", 0.1566, 0, 0.4786], ["Cd", "2a", 0.2519, 0, 0.0817], ["Cd", "2a", 0.3951, 0, 0.2142], ["Cd", "2a", 0.4396, 0, 0.7005], ["Cd", "2a", 0.5568, 0, 0.6576], ["Cd", "2a", 0.6526, 0, 0.2285], ["Cd", "2a", 0.8435, 0, 0.8941], ["S", "2a", 0.0944, 0, 0.231], ["S", "2a", 0.1139, 0, 0.6625], ["S", "2a", 0.2842, 0, 0.8669], ["S", "2a", 0.3195, 0, 0.3063], ["S", "2a", 0.4669, 0, 0.4725], ["S", "2a", 0.5307, 0, 0.8727], ["S", "2a", 0.6893, 0, 0.0324], ["S", "2a", 0.7136, 0, 0.4851], ["S", "2a", 0.8815, 0, 0.6944], ["S", "2a", 0.9214, 0, 0.1142]], "relaxed_in": "r²SCAN", "starting_structure": "a calculated one from the Alexandria database"}, "ground_state": {"method": "r²SCAN", "program": "dft", "energy_above_hull_meV_per_atom": 14, "magnetic_order": "none"}, "notes_on_the_results": {"notes": ["Where the asymmetry is near 1, Vzz's sign and axis say little."]}, "run_times": {"this_property": ["r²SCAN single point with electric field gradients (23 atoms, 80 k-points): 36 s on 16 vCPUs (Intel Xeon)."]}}